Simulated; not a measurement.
{"formula": "CsGdCrS3", "space_group": "Cmcm", "property": "effective masses", "method": {"name": "r²SCAN+rVV10 without spin–orbit coupling or phonons, as the bare bands' conductivity masses, averaged over each edge's carriers at 300 K", "program": "The DFT code and BoltzTraP2 26.3.1", "known_error": "We have no test on magnets or on bands as narrow as its holes', whose masses depend strongly on the functional, and whose real carriers often hop as small polarons."}, "notes": ["A carrier's mass is the harmonic mean over directions.", "The distance to the next band is the least at one k-point, among the states within 0.1 eV of the edge.", "The masses are averaged over magnetic domains.", "Spin–orbit coupling on its heavy atoms can change the masses markedly.", "The moments are held in their order, which a real crystal may have lost at 300 K. Another order, even of nearly the same energy, can halve or double a heavy mass.", "The remaining notes are on the crystal's structure and ground state.", "Without a U, the gap in r²SCAN+rVV10 of a compound with moments on an open d shell can be several times too narrow.", "r²SCAN+rVV10 can choose the wrong magnetic order, or give one to a crystal that really has none.", "r²SCAN puts the magnetic metals Cr, Fe and Co too low in energy beside many of their compounds, so this crystal's energy above the hull may be too high."], "caution": "Some of these results are doubtful; see the notes after them.", "structure": {"cell": {"a": 4.108, "b": 14.737, "c": 10.858}, "sites": [["Cs", "4c", 0, 0.2709, 0.25], ["Gd", "4a", 0, 0, 0], ["Cr", "4c", 0, 0.5523, 0.25], ["S", "4c", 0, 0.9693, 0.25], ["S", "8f", 0, 0.3804, 0.5543]], "relaxed_in": "r²SCAN+rVV10", "starting_structure": "a guess, made by putting other elements into a known structure and scaling its cell"}, "values": {"electron_mass_mₑ": 2.2, "electron_masses_by_direction_mₑ": {"along c": 1.7, "along a": 1.9, "along b": 4.4}, "electron_density_of_states_mass_mₑ": 2.0, "effective_density_of_conduction_states_at_300_K_per_cm3": 7e+19, "distance_to_the_next_conduction_band_of_its_spin_eV": 0.04, "hole_mass_mₑ": 3.3, "hole_masses_by_direction_mₑ": {"along c": 1.2, "along a": 37, "along b": 43}, "hole_density_of_states_mass_mₑ": 5.4, "effective_density_of_valence_states_at_300_K_per_cm3": 3.1e+20, "distance_to_the_next_valence_band_of_its_spin_eV": 0.06}, "ground_state": {"method": "r²SCAN+rVV10", "program": "dft", "energy_above_hull_meV_per_atom": 64, "magnetic_order": "antiferromagnetic"}, "notes_on_the_results": {"notes": ["The gap of these bands, 0.72 eV, is well under HSE06's, 2.19, but HSE06 can overstate the gaps of such compounds, so either may be the nearer.", "The magnetic cell is twice as large as the crystal's primitive cell. That folds the bands, so the next band can be the same one, brought from another wavevector.", "The remaining notes are on the crystal's structure and ground state.", "In its magnetic order, a distortion shifts atoms by up to 0.01 Å, which is averaged out in the structure that is given."]}, "run_times": {"this_property": ["r²SCAN+rVV10 single point with band energies, 6 runs (24 atoms, 60 k-points, spin-polarised): from 92 s (bands at 32 k-points) to 7.2 min (bands at 320 k-points) on 16 vCPUs (Intel Xeon), summing to 26 min.", "BoltzTraP2, band interpolation and Boltzmann transport (24 atoms, 14 bands, 542 irreducible k-points): 16 s on 4 vCPUs (Intel Xeon).", "Together these used 6.9 vCPU-hours."]}}